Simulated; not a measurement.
{"series": "Capture at the levels of Pb_Zn in zinc-blende ZnS", "what_changes": "the charge", "about": "These values are gathered from the members' own records, and the series may have further members that aren't given here. A pair of members is compared in the methods that have both. The methods disagree on it if two put it in opposite orders, each by more than any stated margin, and it's otherwise too close to tell if one is within that margin. Signs are counted likewise. A percentage is null where the mean size is within the margin. Agreement between methods doesn't show that they're right.", "quantities": [{"quantity": "the level above the valence band, in eV", "methods_and_checks": ["DFT, in supercells of 120 to 224 sites, with the screened hybrid HSE06, r²SCAN with 1/ε∞ of exact exchange (DD-r²SCAN), the middle-range hybrid HISS and plain r²SCAN. Each has its own band edges and its own curves, along the line between the two charges' minima. A small v is a vacancy. HSE06's levels passed their lab check, missing 55 measured ones, mostly in Si, Ge and GaN, by 0.13 eV on average (10% of the gap), while HISS's and r²SCAN's failed it. HSE06's differences within a host missed by 0.14 eV, nearly their own mean size, its only three in oxides were about 0.4 eV too shallow, and no gate oxide or silicon nitride was checked."], "members": [{"member": "(+2/+1)", "HSE06": 0.66, "DD-r²SCAN": 0.82, "HISS": 0.97, "r²SCAN": 0.12}, {"member": "(+1/0)", "HSE06": 1.14, "DD-r²SCAN": 1.36, "HISS": 1.4, "r²SCAN": 0.69}], "agreement": {"margin": 0.03, "all methods": {"on_each_member's_sign": {"disagree": 0}, "on_each_pair's_order": {"disagree": 0}}, "DD-r²SCAN against HSE06": {"on_each_member's_sign": {"disagree": 0}, "on_each_pair's_order": {"disagree": 0}, "mean_difference": 0.19, "mean_absolute_difference_as_percent_of_the_mean_size": 21.1, "mean_absolute_difference_in_changes_between_members_as_percent_of_their_mean_size": 12.5}, "HISS against HSE06": {"on_each_member's_sign": {"disagree": 0}, "on_each_pair's_order": {"disagree": 0}, "mean_difference": 0.285, "mean_absolute_difference_as_percent_of_the_mean_size": 31.7, "mean_absolute_difference_in_changes_between_members_as_percent_of_their_mean_size": 10.4}, "r²SCAN against HSE06": {"on_each_member's_sign": {"disagree": 0}, "on_each_pair's_order": {"disagree": 0}, "mean_difference": -0.495, "mean_absolute_difference_as_percent_of_the_mean_size": 55.0, "mean_absolute_difference_in_changes_between_members_as_percent_of_their_mean_size": 18.8}}}, {"quantity": "the mean of the two charges' relaxation energies, in eV", "methods_and_checks": ["DFT, in supercells of 120 to 224 sites, with the screened hybrid HSE06, r²SCAN with 1/ε∞ of exact exchange (DD-r²SCAN), the middle-range hybrid HISS and plain r²SCAN. Each has its own band edges and its own curves, along the line between the two charges' minima. A small v is a vacancy. These missed their lab check: 20 in HSE06, mostly in GaN, were too large by 0.17 eV on average (53% of their mean), as an offset and not a factor, though changes within a host were good to 28%."], "members": [{"member": "(+2/+1)", "HSE06": 0.56, "DD-r²SCAN": 0.58, "r²SCAN": 0.45}, {"member": "(+1/0)", "HSE06": 0.44, "DD-r²SCAN": 0.45, "HISS": 0.49, "r²SCAN": 0.37}]}, {"quantity": "the classical barrier to capturing an electron, in eV, where the level is in the gap and the curves give one under 2.5", "methods_and_checks": ["DFT, in supercells of 120 to 224 sites, with the screened hybrid HSE06, r²SCAN with 1/ε∞ of exact exchange (DD-r²SCAN), the middle-range hybrid HISS and plain r²SCAN. Each has its own band edges and its own curves, along the line between the two charges' minima. A small v is a vacancy. These missed their lab check: half of 16 in HSE06 were 0.12 to 2.3 eV where the measured activation energy is under 0.09, so a high one doesn't show that the real capture is slow."], "members": [{"member": "(+2/+1)", "note": "DD-r²SCAN's and HISS's rest on an extended curve."}, {"member": "(+1/0)", "note": "DD-r²SCAN's rests on an extended curve."}]}, {"quantity": "the classical barrier to capturing a hole, in eV, where the level is in the gap and the curves give one under 2.5", "methods_and_checks": ["DFT, in supercells of 120 to 224 sites, with the screened hybrid HSE06, r²SCAN with 1/ε∞ of exact exchange (DD-r²SCAN), the middle-range hybrid HISS and plain r²SCAN. Each has its own band edges and its own curves, along the line between the two charges' minima. A small v is a vacancy. These missed their lab check: half of 16 in HSE06 were 0.12 to 2.3 eV where the measured activation energy is under 0.09, so a high one doesn't show that the real capture is slow."], "members": [{"member": "(+2/+1)", "HSE06": 0.01, "DD-r²SCAN": 0.05, "HISS": 0.06, "r²SCAN": 0.06}, {"member": "(+1/0)"}]}]}